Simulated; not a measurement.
{"formula": "Fr2Tl3Cl5", "space_group": "C2/m", "property": "relaxed structure and formation energy", "method": {"name": "r²SCAN+rVV10", "program": "our DFT code", "known_error": "On compounds with a large volume per atom in our tests, it missed measured formation enthalpies by 0.06 eV per atom and volumes by 1.7% on average."}, "notes": ["A learned potential took the relaxation's first steps, and DFT finished it. No distortion of lower symmetry was looked for, except any that an order of spins or orbitals brings, so the crystal may be unstable against one.", "The values with spin–orbit coupling rest on a further run, with no atom moved. All the others leave it out. In our tests on six compounds, our DFT code and VASP differed by 0.01 eV per atom on average in the coupling's effect on the formation energy.", "The hull is built from a list of measured and predicted phases of these elements, in the same method. Most of those were relaxed by a learned potential and then loosely by DFT, which in a few left the potential's cell as it was.", "A label such as Tl1 counts that element's sites, in the structure's order.", "The formation energy is relative to bcc Fr (a calculated form, as the solid has never been made), hcp Tl and Cl₂ molecules.", "Our list of phases has no other structure of this formula, so none was compared.", "Nearly all the compounds of Fr from which the hull is built are copies of like elements' compounds, so a missing competing phase is likelier than usual.", "Francium has no stable isotope, so this crystal is radioactive.", "Without spin–orbit coupling, the gap in r²SCAN+rVV10 of a halide of Tl or Pb is typically about 10% too narrow.", "With spin–orbit coupling a gap in r²SCAN+rVV10 is usually too narrow, so it needn't be nearer the real one than the gap without."], "values": {"formation_energy_eV_per_atom": -1.583, "energy_above_hull_meV_per_atom": 52, "band_gap_eV": 3.17, "gap_is_direct": true, "least_direct_gap_eV": 3.17, "density_g_per_cm3": 5.58, "volume_Å3_per_atom": 36.79, "magnetic_order": "none", "formation_energy_with_spin_orbit_eV_per_atom": -1.531, "band_gap_with_spin_orbit_eV": 3.0, "least_direct_gap_with_spin_orbit_eV": 3.0, "dimensions_of_bonding": 3, "is_polar": false, "nearest_neighbours_Å": {"Tl–Cl": 3.08, "Fr–Cl": 3.53}, "neighbours": {"Fr": "7 Cl at 3.53 to 3.58 Å", "Tl1": "6 Cl (2 at 3.20 and 4 at 3.21 Å) [TlCl₆ octahedron]", "Tl2": "5 Cl at 3.08 to 3.21 Å", "Cl1": "2 Tl at 3.09 Å (180° apart) and 4 Fr at 3.55 Å", "Cl2": "4 Tl (2 at 3.08, 1 at 3.20 and 1 at 3.21 Å) and 2 Fr at 3.57 Å", "Cl3": "3 Tl (1 at 3.11 and 2 at 3.21 Å) and 3 Fr (1 at 3.53 and 2 at 3.58 Å)"}, "lowest_mixture_of_other_formulas": [{"formula": "TlCl", "space_group": "Pm-3m", "share_of_atoms": 0.6, "formation_energy_eV_per_atom": -1.214, "structure_is_from": "the Materials Project"}, {"formula": "FrCl", "space_group": "Pm-3m", "share_of_atoms": 0.4, "formation_energy_eV_per_atom": -2.266, "structure_is_by_analogy": true}], "energy_above_that_mixture_meV_per_atom": 52}, "structure": {"cell": {"a": 16.85, "b": 4.539, "c": 11.945, "beta": 126.36}, "sites": [["Fr", "4i", 0.1684, 0, 0.7665], ["Tl", "2a", 0, 0, 0], ["Tl", "4i", 0.3866, 0, 0.6291], ["Cl", "2d", 0, 0.5, 0.5], ["Cl", "4i", 0.2033, 0, 0.3052], ["Cl", "4i", 0.4082, 0, 0.0826]], "relaxed_in": "r²SCAN+rVV10", "before_relaxation": {"source": "a guess, made by putting other elements into another crystal's structure, with its cell estimated from like compounds, by learned potentials and a fit to DFT's volumes", "space_group": "C2/m", "cell": {"a": 16.805, "b": 4.679, "c": 12.063, "beta": 125.87}, "sites": [["Fr", "4i", 0.1678, 0, 0.7663], ["Tl", "2a", 0, 0, 0], ["Tl", "4i", 0.3858, 0, 0.6295], ["Cl", "2d", 0, 0.5, 0.5], ["Cl", "4i", 0.2043, 0, 0.3016], ["Cl", "4i", 0.4069, 0, 0.0861]]}}, "notes_on_the_results": {"notes": ["The relaxed crystal is itself among the listed phases, one built by analogy with a form of Cs₂Tl₃Cl₅.", "No moments survive from a start with parallel spins.", "The band gap is direct, at the zone-boundary point k = (0.5, 0.5, 0). Here k is in the reciprocal axes of the conventional cell."]}, "run_times": {"relaxation_and_ground_state": ["The learned potential PET-MAD, first guess at the structure, which DFT may not use (10 atoms): 13 s on 4 vCPUs (AMD EPYC).", "Our DFT code, r²SCAN+rVV10 single point, 2 runs (10 atoms): 30 s (24 k-points) and 55 s (30 k-points, spin-polarised) on 4 vCPUs (Intel Xeon).", "Our DFT code, r²SCAN+rVV10 relaxation, 2 runs (10 atoms): 17 s (120 k-points, 2 steps) and 45 s (30 k-points, 8 steps) on 16 vCPUs (AMD EPYC).", "Our DFT code, r²SCAN+rVV10 single point with band energies, 2 runs (10 atoms, 30 k-points): 8 s (bands at 38 k-points) and 12 s (bands at 66 k-points) on 16 vCPUs (AMD EPYC).", "Our DFT code, r²SCAN+rVV10+SOC single point with band energies, 2 runs (10 atoms, 24 k-points): 24 s (bands at 12 k-points) and 5.6 min (with a search for the band edges) on 16 vCPUs.", "Together these used 2.1 vCPU-hours."]}}